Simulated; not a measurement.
{"formula": "WMoTe4", "space_group": "Cmm2", "property": "infrared spectrum", "method": {"name": "r²SCAN+rVV10, from the harmonic vibrations at Γ and the Born charges, with the response to a field in r²SCAN", "program": "dft", "known_error": "In our tests of r²SCAN on 200 measured infrared and Raman lines of 41 crystals, half of the frequencies were within 1.6% and nine in ten within 7%, soft ones worst, but no intensity was compared with a measurement."}, "notes": ["By symmetry, the optical modes are 2A2, seen in Raman spectra alone; and 5A1 + 3B1 + 5B2, seen in both Raman and infrared spectra.", "Only a few kinds of bond are examined in naming a mode's motion, so it may also stretch others.", "The lines are at their harmonic, transverse frequencies. Stability away from Γ wasn't calculated. Intensities are areas, averaged over directions and for a mole of the formula as it's written. A relative one has the largest as 100, and is null where symmetry forbids the line. Brackets give the direction of the field that is absorbed. Only the main shares of the kinetic energy are given.", "The values leave out spin–orbit coupling.", "The remaining notes are on the crystal's structure and ground state.", "Without spin–orbit coupling, a narrow gap in r²SCAN+rVV10 of a compound of Sb, Te, Hg or Tl can be too wide as well as too narrow.", "With spin–orbit coupling a gap in r²SCAN+rVV10 is usually too narrow, so it needn't be nearer the real one than the gap without."], "caution": "Some of these results are doubtful; see the notes after them.", "structure": {"cell": {"a": 3.553, "b": 14.522, "c": 6.121}, "sites": [["W", "2a", 0, 0, 0], ["Mo", "2b", 0, 0.5, 0.4983], ["Te", "4e", 0, 0.1238, 0.3332], ["Te", "4e", 0, 0.3766, 0.8327]], "relaxed_in": "r²SCAN+rVV10", "starting_structure": "a calculated one from the Open Quantum Materials Database"}, "values": {"infrared_active_lines": 13, "strongest_line_cm-1": 239, "its_intensity_km_per_mol": 136, "total_intensity_km_per_mol": 421, "highest_polar_longitudinal_frequency_cm-1": 285, "lines": [{"frequency_cm-1": 75, "symmetry": "B1 (∥ a)", "relative_intensity": 0, "raman_active": true, "kinetic_energy": "Te 69%, W 18%"}, {"frequency_cm-1": 96, "symmetry": "A1 (∥ c)", "relative_intensity": 0, "raman_active": true, "kinetic_energy": "Te 55%, W 27%, Mo 18%"}, {"frequency_cm-1": 98, "symmetry": "B2 (∥ b)", "relative_intensity": 0, "raman_active": true, "kinetic_energy": "Te 71%, W 17%"}, {"frequency_cm-1": 120, "symmetry": "B2 (∥ b)", "relative_intensity": 0, "raman_active": true, "kinetic_energy": "Te 100%"}, {"frequency_cm-1": 123, "symmetry": "A2", "relative_intensity": null, "raman_active": true, "kinetic_energy": "Te 100%"}, {"frequency_cm-1": 138, "symmetry": "A2", "relative_intensity": null, "raman_active": true, "kinetic_energy": "Te 100%"}, {"frequency_cm-1": 151, "symmetry": "B2 (∥ b)", "relative_intensity": 0, "raman_active": true, "kinetic_energy": "Te 99%"}, {"frequency_cm-1": 168, "symmetry": "A1 (∥ c)", "relative_intensity": 0, "raman_active": true, "kinetic_energy": "Te 100%"}, {"frequency_cm-1": 181, "symmetry": "A1 (∥ c)", "relative_intensity": 0, "raman_active": true, "kinetic_energy": "Te 100%"}, {"frequency_cm-1": 195, "symmetry": "B1 (∥ a)", "relative_intensity": 39, "raman_active": true, "kinetic_energy": "W 59%, Te 41%", "motion": "stretches W–Te"}, {"frequency_cm-1": 204, "symmetry": "A1 (∥ c)", "relative_intensity": 51, "raman_active": true, "kinetic_energy": "Te 50%, W 49%", "motion": "stretches W–Te"}, {"frequency_cm-1": 221, "symmetry": "B2 (∥ b)", "relative_intensity": 1, "raman_active": true, "kinetic_energy": "W 55%, Te 39%", "motion": "stretches W–Te"}, {"frequency_cm-1": 239, "symmetry": "B1 (∥ a)", "relative_intensity": 100, "raman_active": true, "kinetic_energy": "Mo 75%, Te 25%", "motion": "stretches Mo–Te"}, {"frequency_cm-1": 241, "symmetry": "A1 (∥ c)", "relative_intensity": 96, "raman_active": true, "kinetic_energy": "Mo 69%, Te 31%", "motion": "stretches Mo–Te"}, {"frequency_cm-1": 283, "symmetry": "B2 (∥ b)", "relative_intensity": 22, "raman_active": true, "kinetic_energy": "Mo 70%, Te 27%", "motion": "stretches Mo–Te"}]}, "ground_state": {"method": "r²SCAN+rVV10", "program": "dft", "energy_above_hull_meV_per_atom": 25, "magnetic_order": "none"}, "notes_on_the_results": {"notes": ["The second strongest line, at 241 cm⁻¹, is 96% as strong as the strongest, so a small error could make them change places.", "The Born charges, as means over directions and each element's atoms, are −1.89 for W, −2.59 for Mo and 1.12 for Te. A line's dipole needn't follow from the mean Born charges, since their principal values run from −2.50 to −0.88 for W, from −3.33 to −1.36 for Mo and from 0.56 to 1.49 for Te.", "In this method a strain lowers the structure's energy, so it is mechanically unstable, and these values are for it undistorted.", "The remaining notes are on the crystal's structure and ground state.", "Another structure of this formula, one from Alexandria in space group Cm, lies 16 meV per atom below the crystal."]}, "run_times": {"this_property": ["r²SCAN+rVV10 finite-difference Γ-point phonons with their ground state (6 atoms, 160 k-points): 35 s on 16 vCPUs (AMD EPYC).", "r²SCAN DFPT permittivity and Born charges with their ground state (6 atoms, 160 k-points, further k-points of its own for the field's response): 25 s on 16 vCPUs (AMD EPYC).", "Together these used 16 vCPU-minutes."]}}